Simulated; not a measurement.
{"formula": "BiAsO4", "space_group": "I4_1/amd", "property": "refractive index and optical absorption", "method": {"name": "r²SCAN with spin–orbit coupling, by independent particles, with the shift that would give HSE06's gap without the coupling, and without excitons, local fields or phonons", "program": "dft", "known_error": "In our tests it missed 15 measured gaps of compounds of Tl, Pb or Bi by 0.4 eV on average, mostly too low, and eight refractive indices were 4% too high."}, "notes": ["Each transition is smeared by 0.1 eV, which limits how well an onset is placed.", "The remaining notes are on the crystal's structure and ground state.", "With spin–orbit coupling a gap in r²SCAN is usually too narrow, so it needn't be nearer the real one than the gap without."], "values": {"refractive_index_at_long_wavelengths": 2.1, "electronic_permittivity": 4.42, "refractive_index_at_589_nm": 2.17, "refractive_index_at_589_nm_by_polarisation": {"across c": 2.15, "along c": 2.23}, "birefringence_at_long_wavelengths": 0.087, "birefringence_at_589_nm": 0.085, "abbe_number": 21, "onset_of_direct_absorption_at_1_per_μm_eV": 4.13, "onset_above_band_gap_eV": 0.06, "onset_of_direct_absorption_at_10_per_μm_eV": 4.33, "direct_absorption_at_589_nm_per_μm": 0, "efficiency_of_an_ideal_solar_cell_0.5_μm_thick_by_direct_absorption_percent": 0.0}, "measured": ["Measured on BiAsO4 (β, I41/a): refractive index 2.2 (at 589 nm, only one index listed).", "Measured on BiAsO4 (tetrarooseveltite, scheelite type, I41/a): refractive index 2.2 (at 589 nm, mean index)."], "structure": {"origin_choice": 2, "cell": {"a": 7.276, "c": 6.454}, "sites": [["Bi", "4a", 0, 0.75, 0.125], ["As", "4b", 0, 0.25, 0.375], ["O", "16h", 0, 0.0721, 0.2056]], "relaxed_in": "r²SCAN", "starting_structure": "a calculated one from the Alexandria database"}, "ground_state": {"method": "r²SCAN", "program": "dft", "energy_above_hull_meV_per_atom": 17, "magnetic_order": "none"}, "notes_on_the_results": {"notes": ["Every transition is moved up by 0.82 eV, which without the coupling would make the least direct gap 4.93 eV, as in HSE06. The coupling narrows r²SCAN's least direct gap by 0.79 eV, to 3.31 eV, which the shift makes 4.13 eV. It narrows r²SCAN's band gap by 0.79 eV, and the same change turns the 4.86 eV in HSE06 into 4.08 eV.", "Up to 11 eV, the mean ε₂, smoothed by 0.1 eV, has peaks of 4.5 at 4.9 eV, 5.0 at 6.1 eV and 4.1 at 8.3 eV.", "Without the coupling, by the same functional and shift, absorption would reach 1 per μm at 4.93 eV, which is 0.07 eV above its band gap of 4.86 eV; the index at 589 nm would be 2.10; the Abbe number would be 26.9; a film's efficiency would be 0.0%.", "The remaining notes are on the crystal's structure and ground state.", "The crystal lies 17 meV per atom above another structure of this formula, a measured one (COD 9011234) in space group P2_1/c.", "Without spin–orbit coupling, a wide gap in r²SCAN of an oxide of Bi is typically within about 10% of the measured edge of absorption."]}, "run_times": {"this_property": ["r²SCAN single point (12 atoms, 4×4×4 k-mesh): 7 s on 4 vCPUs (AMD EPYC).", "HSE06 single point with band energies (12 atoms, 3×3×3 k-mesh, bands at 7 k-points): 15 s on 16 vCPUs (AMD EPYC).", "r²SCAN+SOC single point with band energies (12 atoms, 4×4×4 k-mesh, with a search for the band edges over many further k-points): 7 s on 16 vCPUs (AMD EPYC).", "r²SCAN+SOC single point with independent-particle optics (12 atoms, 5×5×5 k-mesh, 25×25×25 k-mesh for the optics, 182 bands): 12 min on 16 vCPUs (AMD EPYC).", "r²SCAN single point with independent-particle optics (12 atoms, 5×5×5 k-mesh, 25×25×25 k-mesh for the optics, 91 bands): 98 s on 16 vCPUs (AMD EPYC).", "r²SCAN single point with independent-particle optics (12 atoms, 5×5×5 k-mesh, 91 bands, k·p interpolation between the k-points): 29 s on 4 vCPUs (AMD EPYC).", "Together these used 3.7 vCPU-hours."]}}